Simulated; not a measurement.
{"formula": "CaCl2", "space_group": "P4_2/mnm", "property": "spin–orbit splittings at the band edges", "method": {"name": "r²SCAN with spin–orbit coupling", "program": "dft", "known_error": "In our tests on 11 semiconductors with no atom heavier than tellurium, r²SCAN's split-off energies were typically 5% under the measured ones (in Carrier and Wei, arXiv:cond-mat/0403409), while its gaps are usually too narrow, and its spin splittings have had only one test against measurement (Sakano et al., arXiv:1205.3005)."}, "notes": ["The bands, and so the gap, were made self-consistent with spin–orbit coupling, with no atom moved.", "The crystal has an inversion, which with time reversal keeps every level twofold, so no band's spins are split.", "The remaining notes are on the crystal's structure and ground state.", "A measured crystal that otherwise matches it is reported with a distortion to a lower symmetry, which the calculated one lacks.", "A real form can lie above another if it is made at high pressure or temperature. DFT can also misrank two forms, as r²SCAN puts rutile above anatase, and hcp Co above bcc.", "The gap of a halide in r²SCAN+rVV10 is typically 25 to 35% too narrow, by our tests."], "caution": "The crystal's structure or ground state is in some doubt; see the notes after the results.", "structure": {"cell": {"a": 6.365, "c": 4.147}, "sites": [["Ca", "2a", 0, 0, 0], ["Cl", "4f", 0.3026, 0.3026, 0]], "relaxed_in": "r²SCAN+rVV10", "starting_structure": "a calculated one from the Materials Project"}, "values": {"r²SCAN_gap_without_the_coupling_eV": 5.92, "r²SCAN_gap_with_the_coupling_eV": 5.92, "valence_top_at": "Γ", "conduction_bottom_at": "Γ", "valence_spin_splitting_meV": 0, "valence_spin_splitting_coefficient_α_eV_Å": 0, "conduction_spin_splitting_meV": 0, "conduction_spin_splitting_coefficient_α_eV_Å": 0}, "measured": ["Measured on CaCl2 (Pnnm): band gap 10.5 eV (single crystal, XPS and quantum yield)."], "ground_state": {"method": "r²SCAN+rVV10", "program": "dft", "energy_above_hull_meV_per_atom": 13, "magnetic_order": "none"}, "notes_on_the_results": {"notes": ["Without the coupling, neither edge is a threefold level that lies clear of the other bands, so no split-off energy is given.", "The remaining notes are on the crystal's structure and ground state.", "The crystal lies 13 meV per atom above another structure of this formula, one built by analogy in space group Pbca."]}, "run_times": {"this_property": ["r²SCAN single point, 2 runs (6 atoms): 6 s (54 k-points) and 7 s (216 k-points) on 4 vCPUs (AMD EPYC).", "r²SCAN single point with band energies, 2 runs (6 atoms, 54 k-points): 5 s (bands at 10 k-points) and 10 s (bands at 60 k-points) on 4 vCPUs (AMD EPYC).", "r²SCAN+SOC single point with band energies (6 atoms, 54 k-points, with a search for the band edges over many further k-points): 8 s on 16 vCPUs (AMD EPYC).", "Together these used 4.0 vCPU-minutes."]}}